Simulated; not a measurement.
{"formula": "Hf4SnSb7", "space_group": "Pm", "property": "Mössbauer parameters", "of": {"nucleus": "119Sn"}, "method": {"name": "r²SCAN", "program": "dft", "known_error": "In our tests its isomer shifts missed 27 measured ones by 0.12 mm/s on average, and its splittings were typically a quarter off, and too large for tin(II)."}, "notes": ["The parameters are for atoms at rest. Velocities are for the γ ray of 23.87 keV. The splitting has the sign of eQVzz, for the excited level's tabulated quadrupole moment Q of −132 mb (Stone, IAEA, INDC(NDS)-0833, 2021).", "The isomer shift is against CaSnO₃ or SnO₂, from the density at the nucleus by a straight line that is fitted to the measured shifts of 27 sites. How well it ranks similar crystals hasn't been tested.", "Spin–orbit coupling is left out, which can move the gradients at and beside Hf, Sn and Sb. In our tests it moved some heavy elements' by next to nothing, and Bi's in Bi₂Se₃ by over half.", "The remaining notes are on the crystal's structure and ground state.", "r²SCAN puts grey tin, the reference for Sn, about 0.1 eV per atom too far below white tin, the metal (against the real difference in Mehl et al., arXiv:2010.07168). So a metal's formation energy can be about 0.1 eV too high for each Sn atom, as our fit to measured intermetallics also finds, with a wide scatter. That changes its energy above the hull only where elemental Sn is a competing phase."], "values": {"sites": {"Sn": {"isomer_shift_mm_per_s": 2.06, "quadrupole_splitting_mm_per_s": 2.25, "Vzz_1e21_V_per_m2": -27.1, "asymmetry": 0.02, "Vzz_axis": "at 86° to its shortest bond (to Sb)"}}}, "structure": {"cell": {"a": 7.392, "b": 3.999, "c": 9.647, "beta": 89.98}, "sites": [["Hf", "1a", 0, 0, 0], ["Hf", "1a", 0.5006, 0, 0.8186], ["Hf", "1b", 0.0243, 0.5, 0.4951], ["Hf", "1b", 0.5224, 0.5, 0.3225], ["Sn", "1a", 0.8968, 0, 0.7064], ["Sb", "1a", 0.3303, 0, 0.5104], ["Sb", "1a", 0.3949, 0, 0.1134], ["Sb", "1a", 0.8297, 0, 0.3076], ["Sb", "1b", 0.1315, 0.5, 0.2049], ["Sb", "1b", 0.1876, 0.5, 0.8076], ["Sb", "1b", 0.6391, 0.5, 0.6153], ["Sb", "1b", 0.6931, 0.5, 0.0085]], "relaxed_in": "r²SCAN", "starting_structure": "a guess, made by putting other elements into another crystal's structure, and relaxing or resizing it with learned potentials"}, "ground_state": {"method": "r²SCAN", "program": "dft", "energy_above_hull_meV_per_atom": 12, "magnetic_order": "none"}, "notes_on_the_results": {"notes": ["By Löwdin's projections, Sn's valence shell holds 1.41 s and 2.72 p electrons, of which the p orbital along the axis of Vzz holds 1.13 electrons, and the two across it 0.79 each on average. These counts move charge from anions to cations, so they compare only between sites with like neighbours, and to about 0.03 electron. In our tests such counts followed large changes of a gradient, but not always those of about 10%. In a few test crystals an s electron was worth about +3.6 mm/s of shift, and a p electron −0.4."]}, "run_times": {"this_property": ["r²SCAN single point with electric field gradients, 2 runs (12 atoms): 28 s (320 k-points) and 63 s (660 k-points) on 16 vCPUs (AMD EPYC).", "r²SCAN single point (12 atoms, 320 k-points): 46 s on 16 vCPUs (AMD EPYC).", "Together these used 37 vCPU-minutes."]}}